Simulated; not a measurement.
{"formula": "SrPd4CuSb2", "space_group": "R-3m", "property": "electric field gradients and quadrupole couplings", "method": {"name": "r²SCAN", "program": "our DFT code", "known_error": "In our tests on 74 crystals, 83 quadrupole couplings of various elements lay typically 10% from the measured ones, and within 25% four times in five, though small ones can be far off."}, "notes": ["The gradients are for atoms at rest. Vzz is the tensor's principal value of largest size. A coupling is the size of eQVzz/h, for the isotope's tabulated quadrupole moment Q (Stone, IAEA, INDC(NDS)-0833, 2021). A site's number counts its element's sites in the structure's order.", "Spin–orbit coupling is left out, which can move the gradients at and beside Sb. In our tests it moved some heavy elements' by next to nothing, and Bi's in Bi₂Se₃ by over half."], "caution": "Some of these results are doubtful; see the notes after them.", "values": {"sites": {"Sr": {"Vzz_1e21_V_per_m2": -0.74, "asymmetry": 0.0, "isotope": "87Sr", "quadrupole_coupling_size_MHz": 5.49, "highest_NQR_line_MHz": 0.915}, "Pd1": {"Vzz_1e21_V_per_m2": 2.58, "asymmetry": 0.0, "isotope": "105Pd", "quadrupole_coupling_size_MHz": 41.2, "highest_NQR_line_MHz": 12.4}, "Pd2": {"Vzz_1e21_V_per_m2": null}, "Cu": {"Vzz_1e21_V_per_m2": -1.44, "asymmetry": 0.0, "Vzz_axis": "along c (towards a neighbouring Pd)", "isotope": "63Cu", "quadrupole_coupling_size_MHz": 7.63, "highest_NQR_line_MHz": 3.82}, "Sb": {"Vzz_1e21_V_per_m2": null}}}, "structure": {"cell": {"a": 4.463, "c": 27.493}, "sites": [["Sr", "3a", 0, 0, 0], ["Pd", "6c", 0, 0, 0.1396], ["Pd", "6c", 0, 0, 0.4093], ["Cu", "3b", 0, 0, 0.5], ["Sb", "6c", 0, 0, 0.2401]], "relaxed_in": "r²SCAN", "starting_structure": "a calculated one from the Alexandria database"}, "ground_state": {"method": "r²SCAN", "program": "our DFT code", "energy_above_hull_meV_per_atom": 98, "magnetic_order": "none"}, "notes_on_the_results": {"notes": ["In 10²¹ V/m², Vzz comes out as −0.46 (asymmetry 0.00) at Pd2 and +0.3 (asymmetry 0.00) at Sb. That isn't given as a value, since it changes much with the k-points.", "At Cu, a coarser mesh of k-points changes the gradient by 6%.", "By Löwdin's projections, Cu's d orbitals hold 9.81 electrons, and dxy + dx²−y² − (dxz + dyz)/2 − dz² is −0.02, with z along the axis of Vzz. These counts move charge from anions to cations, so they compare only between sites with like neighbours, and to about 0.03 electron. A positive imbalance makes Vzz more positive, but uneven p orbitals, which aren't counted, often outweigh it.", "The gradient at Pd1 is what is left of large parts that cancel. In our repeats of gradients over 0.3 × 10²¹ V/m² that passed our other checks, our DFT code's and VASP's sizes differed by over a quarter at 3 of 36 sites of Pd and 12 of 55 of Pt.", "At Sr and Pd1, a coarser mesh of k-points may change the gradient by up to a quarter, or by 0.04 × 10²¹ V/m² where it is small."]}, "run_times": {"this_property": ["Our DFT code, r²SCAN single point with electric field gradients, 2 runs (8 atoms): 16 s (1,372 k-points) and 25 s (2,700 k-points) on 16 vCPUs (Intel Xeon).", "Our DFT code, r²SCAN single point (8 atoms, 722 k-points): 26 s on 4 vCPUs (AMD EPYC).", "Together these used 13 vCPU-minutes."]}}